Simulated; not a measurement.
{"formula": "La3CrTi3O12", "space_group": "P1", "property": "effective masses", "method": {"name": "r²SCAN+U without spin–orbit coupling or phonons, as the bare bands' conductivity masses, averaged over each edge's carriers at 300 K", "program": "The DFT code and BoltzTraP2 26.3.1"}, "notes": ["A carrier's mass is the harmonic mean over directions.", "The distance to the next band is the least at one k-point, among the states within 0.1 eV of the edge.", "The moments are held in their order, which a real crystal may have lost at 300 K. Another order, even of nearly the same energy, can halve or double a heavy mass.", "Values are capped at 50 mₑ. A heavier mass is only rough, and the interpolation's noise can make it far too light.", "These masses can depend strongly on the U, and with the same U two codes differed by a quarter in one of our tests. Real carriers in such a crystal may hop as small polarons, which are left out.", "The remaining notes are on the crystal's structure and ground state.", "In our tests on oxides, the gap in r²SCAN with a U missed measured ones by 0.5 eV on average, and was about as often too wide as too narrow.", "r²SCAN+U can choose the wrong magnetic order, or give one to a crystal that really has none."], "caution": "Some of these results are doubtful; see the notes after them.", "structure": {"cell": {"a": 5.502, "b": 5.474, "c": 7.769, "alpha": 90, "beta": 89.83, "gamma": 89.94}, "sites": [["La", "1a", 0, 0, 0], ["La", "1a", 0.0052, 0.9976, 0.5116], ["La", "1a", 0.4977, 0.4998, 0.9899], ["Cr", "1a", 0.9957, 0.4991, 0.7484], ["Ti", "1a", 0.4949, 0.9996, 0.7419], ["Ti", "1a", 0.4971, 0.9995, 0.2584], ["Ti", "1a", 0.9939, 0.4992, 0.2667], ["O", "1a", 0.0569, 0.4964, 0.0001], ["O", "1a", 0.2234, 0.2322, 0.2702], ["O", "1a", 0.2366, 0.2357, 0.7311], ["O", "1a", 0.2265, 0.7627, 0.2674], ["O", "1a", 0.2374, 0.7619, 0.7335], ["O", "1a", 0.4422, 1.0016, 0.0007], ["O", "1a", 0.5563, 0.9977, 0.4979], ["O", "1a", 0.739, 0.2475, 0.2095], ["O", "1a", 0.7485, 0.2419, 0.7867], ["O", "1a", 0.7409, 0.7526, 0.2082], ["O", "1a", 0.7489, 0.7568, 0.7884], ["O", "1a", 0.9465, 0.5023, 0.4976]], "relaxed_in": "r²SCAN+U (U = 1 eV on Cr and 1.4 eV on Ti)", "starting_structure": "a calculated one from the Materials Project"}, "values": {"electron_mass_mₑ": 1.2, "electron_masses_by_direction_mₑ": {"at 13° from [110]": 0.77, "at 13° from [1−10]": 0.79, "along c": "over 50"}, "electron_density_of_states_mass_mₑ": 2.6, "effective_density_of_conduction_states_at_300_K_per_cm3": 1e+20, "distance_to_the_next_conduction_band_of_its_spin_eV": 0.22, "hole_mass_mₑ": 11, "hole_masses_by_direction_mₑ": {"at 2° from the normal to the ac plane": 5.6, "at 2° from a": 10, "along c": "over 50"}, "hole_density_of_states_mass_mₑ": 15, "effective_density_of_valence_states_at_300_K_per_cm3": 1.5e+21, "distance_to_the_next_valence_band_of_its_spin_eV": 0.0}, "ground_state": {"method": "r²SCAN+U", "program": "dft", "energy_above_hull_meV_per_atom": 38, "magnetic_order": "antiferromagnetic"}, "notes_on_the_results": {"notes": ["Electrons: 0.77 mₑ at 13° from [110], 0.79 at 13° from [1−10] and 11000 along c, with a harmonic mean of 1.17. Their density-of-states mass, with all bands and valleys, is 2.58 mₑ. At the edge's own wavevector, the next band of its spin lies 0.29 eV higher. Among the states within 0.1 eV of the edge, that vertical distance falls to about 0.22 eV.", "Holes: 5.64 mₑ at 2° from the normal to the ac plane, 10.0 at 2° from a and 150 along c, with a harmonic mean of 10.6. Their density-of-states mass, with all bands and valleys, is 15.5 mₑ. At the edge's own wavevector, the next band of its spin lies 0.06 eV lower. Among the states within 0.1 eV of the edge, that vertical distance falls to zero.", "The magnetic cell is twice as large as the crystal's primitive cell. That folds the bands, so the next band can be the same one, brought from another wavevector.", "The remaining notes are on the crystal's structure and ground state.", "The crystal's structure is within 0.1 Å of space group Pm."], "on_the_method": {"known_error": "We have no test on magnets or on bands as narrow as its holes', whose masses depend strongly on the functional and the U, and whose real carriers often hop as small polarons."}}, "run_times": {"this_property": ["r²SCAN+U single point with band energies, 6 runs (38 atoms, 96 k-points, spin-polarised): from 1.8 min (bands at 1 k-point) to 9.9 min (bands at 320 k-points) on 16 vCPUs (AMD EPYC), summing to 37 min.", "BoltzTraP2, band interpolation and Boltzmann transport (38 atoms, 12 bands, 603 irreducible k-points): 8 s on 4 vCPUs (AMD EPYC).", "Together these used 9.8 vCPU-hours."]}}